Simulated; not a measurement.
{"title": "First ligand exchange, on hydroxylated bixbyite In₂O₃(111), with 3.4 bridging OH per nm²: AlCl₃ monomer binds at O–H and loses Cl as HCl", "sort": "first ligand exchange", "process": "Steps of this sort occur in a precursor's half-cycle of atomic layer deposition. These molecules and this surface are one of many combinations that were calculated for comparison, and need not be a working process.", "equation": "O–H* + AlCl₃ → O–AlCl₂* + HCl", "notation": "A star marks what is bound to the surface. AlCl₃ arrives as a monomer. Such compounds can form dimers or chains, and the energies leave out what it takes to part those.", "surface": "hydroxylated bixbyite In₂O₃(111), with 3.4 bridging OH per nm²", "molecules": ["AlCl₃, aluminium trichloride", "HCl, hydrogen chloride"], "series": [{"series": "on several surfaces: AlCl₃ monomer binds at X–H and loses Cl as HCl", "what_changes": "the surface", "here": "hydroxylated bixbyite In₂O₃(111), with 3.4 bridging OH per nm²"}, {"series": "on hydroxylated bixbyite In₂O₃(111), with 3.4 bridging OH per nm²: MCl₃ binds at O–H and loses Cl as HCl", "what_changes": "the central atom M", "here": "Al (monomer)"}, {"series": "on hydroxylated bixbyite In₂O₃(111), with 3.4 bridging OH per nm²: AlL₃ binds at O–H and loses L as HL", "what_changes": "the ligand L", "here": "Cl (monomer)"}], "method": {"slab": "The slab was cut from the bulk crystal, with 3 trilayers, of which the lowest is held. Water was split on it, at places that were sought with the learned potential PET-MAD and ranked in r²SCAN+rVV10. Its back has the same ending, which is held too. The cell has r²SCAN+rVV10's own lattice constants. For this record DFT relaxed all but the 49 held atoms of the slab's 138 (In₄₈H₁₂O₇₈), in a periodic cell of 14.32 by 14.32 Å at 120° (1.78 nm²) that is 25 Å high.", "dft": "Plane-wave PAW DFT in our DFT code, with a cutoff of 540 eV (around which the plane waves fade out), the Γ point alone, Gaussian smearing of 0.01 eV and a dipole correction. Each gas is one molecule in a box, at the same cutoff. Structures were converged on r²SCAN+rVV10's own forces, to 0.03 eV/Å unless a doubt says otherwise, by our optimiser, in which a learned potential only chooses the next point. Each energy is then a single point with a search for lower electronic states, magnetic ones included. The values in HSE06-D3(BJ), rev-vdW-DF2, RPBE and ωB97M-V are such single points on r²SCAN+rVV10's structures, and not those methods' own minima or saddles. RPBE has no dispersion term, so can put a state that dispersion binds, as it does a large adsorbed molecule, far too high.", "search": "Paths were searched with the potential PET-MAD (PET-MAD-S 1.6, learned from r²SCAN without spin), with D3(BJ) added. From 28 choices of reacting atoms it relaxed 205 poses with the bonds half made, tried to climb from 32 of them to saddles, and drove the bonds from 20 other starts, and found 19 paths, repeats included. The choices were of these sorts: at an OH bonded to two In, with that group's own hydrogen; at an OH bonded to three In, with that group's own hydrogen; at an OH bonded to three In, with the proton of a neighbour, an OH bonded to three In; at an OH bonded to three In, with the proton of a neighbour, an OH bonded to two In; at an OH bonded to two In, with the proton of a neighbour, an OH bonded to three In; at an O atom bonded to three In, with the proton of a neighbour, an OH bonded to two In; at an OH bonded to two In, with that group's own hydrogen, from a start that also touches an O atom bonded to four In; at an OH bonded to three In, with that group's own hydrogen, from a start that also touches an OH bonded to three In; and 2 more. A second learned potential made 147 further searches for saddles and relaxed 200 poses of the adsorbed gas. 5 of the lowest paths were then tried in DFT. The record gives one that runs downhill from the gas if there is one, and otherwise the lowest, preferring those without side reactions. Each saddle has a negative curvature in DFT, and was followed down on both sides. A lower path, or another reaction altogether, may exist. Any barrier between the gas and the path's start wasn't searched for in DFT.", "zero_point_terms": "They are harmonic, from the vibrations of 11 atoms at and around the reacting bonds, with all the others held. Each is for r²SCAN+rVV10's own states, and needn't suit a method whose value is between others.", "warnings": "The optimiser's points go through the program's interface for dynamics, which can warn of a trajectory's energy whenever the search jumps to an unrelated structure. A real change of electronic state at a given structure shows against its single point, and is then listed as a doubt."}, "known_errors": ["This sort of step missed our check against measurements. Against 4 measured apparent activation energies, of silanes with silica's OH and of water with Al–CH₃, with zero-point terms added, r²SCAN+rVV10 was off by 0.27 eV on average (31% of their mean size), and too low in 2. On the same structures the error was 0.26 eV (30%) in HSE06-D3(BJ), 0.28 eV (33%) in rev-vdW-DF2, 0.48 eV (56%) in RPBE. Of 5 differences over 0.3 eV between those cases, r²SCAN+rVV10 had the right sign in 3, and was off by 0.45 eV (55%) on average. One reference was measured in supercritical CO₂, and one is our slope through two measured rates. No barrier of a metal precursor, or on a nitride, was checked. As a rough test of energies, one molecule's ligand exchanges in r²SCAN+rVV10 released this share of a whole cycle's measured heat, which includes the film's condensation: 72% for Al₂O₃.", "In 97 random steps of this kind, searched with one potential, a second search with twice the tries found a path more than 0.1 eV lower, or one with no barrier, in 16, where barriers averaged 0.9 eV. Three slower ones hadn't ended, and neither search can find a mechanism that wasn't among its routes.", "On our structures, mostly of non-metals, VASP's single points repeated 133 of r²SCAN+rVV10's barriers to 0.008 eV on average (1% of their mean size), and 159 reaction energies to 0.012 eV (1%). A finer k-mesh moved such values by under 0.01 eV on average (under 1%), and by 0.17 eV at most.", "Energies are electronic ones, extrapolated to no smearing, with no zero-point, thermal or entropy terms and no spin–orbit coupling. They hold for this slab and coverage, and the slab's size wasn't varied for this case."], "doubts": ["Some of these results are doubtful; see the notes after them."], "reacting_bonds": {"site_and_mechanism": "at an OH bonded to two In, with that group's own hydrogen, from a start that also touches an O atom bonded to three In", "bonds_to_form": ["H137–Cl140", "Al139–O132"], "bonds_to_break": ["O132–H137"], "pairs_that_the_search_drew_together": ["Al139–O126"], "bonds_free_to_break_or_stay": ["Al139–Cl140"]}, "outcome": "Two saddles were found on the path. The path's largest rise is from the adsorbed complex to the products apart.", "values": [{"quantity": "barrier", "definition": "The energy of saddle 2 less that of the adsorbed complex. It's the path's largest rise from a minimum to a later saddle. The path itself starts 0.32 eV above the latter, and no barrier between those two was calculated. In HSE06-D3(BJ), another of the path's saddles or minima gives a larger value, which is the one given.", "eV": {"r²SCAN+rVV10": 1.18, "HSE06-D3(BJ)": 1.1, "rev-vdW-DF2": 1.12, "RPBE": 1.15, "ωB97M-V": 1.2}, "agreement": "The slab's 4 methods with dispersion span 0.10 eV, or 8% of r²SCAN+rVV10's value.", "zero_point_term_to_add_eV": {"r²SCAN+rVV10": -0.08}}, {"quantity": "saddle's energy from the gas", "definition": "The energy of saddle 2 less that of the reactants apart. It's negative where the saddle lies below the gas's level.", "eV": {"r²SCAN+rVV10": -2.06, "HSE06-D3(BJ)": -2.28, "rev-vdW-DF2": -1.69, "RPBE": -0.6, "ωB97M-V": -2.07}, "agreement": "The slab's 4 methods with dispersion agree on the sign, and span 0.59 eV, or 29% of r²SCAN+rVV10's value. RPBE, without dispersion, has the same sign as r²SCAN+rVV10.", "zero_point_term_to_add_eV": {"r²SCAN+rVV10": -0.04}}, {"quantity": "reverse barrier, out of an earlier well", "definition": "The energy of saddle 1 less that of intermediate 1. It's the largest such rise on the way back from the path's end. Intermediate 1 comes before the step's own change is complete, and from the path's end back to it the largest rise is only 0.04 eV in r²SCAN+rVV10.", "eV": {"r²SCAN+rVV10": 0.35, "HSE06-D3(BJ)": 0.35, "rev-vdW-DF2": 0.34, "RPBE": 0.35, "ωB97M-V": 0.31}, "agreement": "The slab's 4 methods with dispersion span 0.04 eV, or 11% of r²SCAN+rVV10's value.", "zero_point_term_to_add_eV": {"r²SCAN+rVV10": -0.01}}, {"quantity": "largest rise", "definition": "Each method's own largest rise from one state to a later one, between the reactants and the products, among the states that it calculated. In r²SCAN+rVV10 it's from the adsorbed complex to the products apart.", "eV": {"r²SCAN+rVV10": 1.52, "HSE06-D3(BJ)": 1.45, "rev-vdW-DF2": 1.39, "RPBE": 1.15, "ωB97M-V": 1.53}, "agreement": "The slab's 4 methods with dispersion span 0.14 eV, or 9% of r²SCAN+rVV10's value.", "zero_point_term_to_add_eV": {"r²SCAN+rVV10": -0.1}}, {"quantity": "adsorption energy", "definition": "The energy of the adsorbed complex less that of the reactants apart. It's negative where the gas binds, before it reacts. Only places near the reacting sites were searched.", "eV": {"r²SCAN+rVV10": -3.23, "HSE06-D3(BJ)": -3.37, "rev-vdW-DF2": -2.81, "RPBE": -1.75, "ωB97M-V": -3.27}, "agreement": "The slab's 4 methods with dispersion agree on the sign, and span 0.56 eV, or 17% of r²SCAN+rVV10's value. RPBE, without dispersion, has the same sign as r²SCAN+rVV10.", "zero_point_term_to_add_eV": {"r²SCAN+rVV10": 0.04}}, {"quantity": "reaction energy", "definition": "The energy of the products apart less that of the reactants apart. It's negative where the step releases energy. The surface after was relaxed from this path's end, and may not be in its lowest form.", "eV": {"r²SCAN+rVV10": -1.71, "HSE06-D3(BJ)": -1.94, "rev-vdW-DF2": -1.42, "RPBE": -0.64, "ωB97M-V": -1.74}, "agreement": "The slab's 4 methods with dispersion agree on the sign, and span 0.52 eV, or 30% of r²SCAN+rVV10's value. RPBE, without dispersion, has the same sign as r²SCAN+rVV10.", "zero_point_term_to_add_eV": {"r²SCAN+rVV10": -0.06}}, {"quantity": "reaction energy to the lowest product found", "definition": "The same equation's energy, to the lowest product of a separate search over sites and conformers, which a learned potential proposed and DFT relaxed. No path to that product was calculated. This case's series take this value. Its route or site, before it relaxed: at an OH bonded to three In, with the proton of a neighbour, an OH bonded to three In. In it O128 is bonded to Al139, In108, In105 and In115; O129 is bonded to H134, In108, In116 and In106; H134 is bonded to O129; Al139 is bonded to O128, O130, Cl142 and Cl140.", "eV": {"r²SCAN+rVV10": -1.9, "HSE06-D3(BJ)": -2.11, "rev-vdW-DF2": -1.69, "RPBE": -1.13, "ωB97M-V": -1.91}, "agreement": "The slab's 4 methods with dispersion agree on the sign, and span 0.42 eV, or 22% of r²SCAN+rVV10's value. RPBE, without dispersion, has the same sign as r²SCAN+rVV10."}, {"quantity": "reaction energy before anything leaves", "definition": "The energy of the path's end less that of the reactants apart.", "eV": {"r²SCAN+rVV10": -2.1, "HSE06-D3(BJ)": -2.34, "rev-vdW-DF2": -1.76, "RPBE": -0.72, "ωB97M-V": -2.09}, "agreement": "The slab's 4 methods with dispersion agree on the sign, and span 0.58 eV, or 28% of r²SCAN+rVV10's value. RPBE, without dispersion, has the same sign as r²SCAN+rVV10.", "zero_point_term_to_add_eV": {"r²SCAN+rVV10": -0.03}}, {"quantity": "desorption energy of what leaves", "definition": "The energy of the products apart less that of the path's end. It includes the surface's relaxation afterwards, and no barrier to it was searched for.", "eV": {"r²SCAN+rVV10": 0.39, "HSE06-D3(BJ)": 0.4, "rev-vdW-DF2": 0.34, "RPBE": 0.08, "ωB97M-V": 0.35}, "agreement": "The slab's 4 methods with dispersion agree on the sign, and span 0.06 eV, or 15% of r²SCAN+rVV10's value. RPBE, without dispersion, has the same sign as r²SCAN+rVV10.", "zero_point_term_to_add_eV": {"r²SCAN+rVV10": -0.04}}], "rate_constants": {"about": "log₁₀ of rates in s⁻¹ over one saddle at one site, by harmonic transition-state theory. Each takes its method's energies, and r²SCAN+rVV10's quantum vibrations of the atoms that the zero-point terms cover, with those under 50 cm⁻¹ raised to that. The spread is that of the methods with dispersion. It isn't the whole error, since tunnelling, other paths, anharmonic motion and the other atoms' entropy are left out. None is given where a barrier is too low for the theory, or from a molecule that the method binds by under 3kT. They haven't been checked against measurements, and aren't rates of growth or etching.", "tables": [{"of": "From the adsorbed complex over saddle 2. The molecule can desorb instead, so this doesn't rank gases by how readily they react. The products lie above this saddle, so the whole step can be far slower.", "rates": [{"celsius": 100, "log10_per_second": {"r²SCAN+rVV10": -1.9, "HSE06-D3(BJ)": -0.7, "rev-vdW-DF2": -1.2, "RPBE": -1.6, "ωB97M-V": -2.3}, "spread_in_decades": 1.6}, {"celsius": 200, "log10_per_second": {"r²SCAN+rVV10": 1.2, "HSE06-D3(BJ)": 2.2, "rev-vdW-DF2": 1.9, "RPBE": 1.5, "ωB97M-V": 0.9}, "spread_in_decades": 1.3}, {"celsius": 300, "log10_per_second": {"r²SCAN+rVV10": 3.3, "HSE06-D3(BJ)": 4.1, "rev-vdW-DF2": 3.8, "RPBE": 3.5, "ωB97M-V": 3.1}, "spread_in_decades": 1.0}, {"celsius": 400, "log10_per_second": {"r²SCAN+rVV10": 4.8, "HSE06-D3(BJ)": 5.4, "rev-vdW-DF2": 5.2, "RPBE": 5.0, "ωB97M-V": 4.6}, "spread_in_decades": 0.8}]}, {"of": "Backwards from intermediate 1 over saddle 1.", "rates": [{"celsius": 100, "log10_per_second": {"r²SCAN+rVV10": 7.4, "HSE06-D3(BJ)": 7.4, "rev-vdW-DF2": 7.6, "RPBE": 7.5, "ωB97M-V": 8.0}, "spread_in_decades": 0.6}, {"celsius": 200, "log10_per_second": {"r²SCAN+rVV10": 8.4, "HSE06-D3(BJ)": 8.4, "rev-vdW-DF2": 8.6, "RPBE": 8.5, "ωB97M-V": 8.9}, "spread_in_decades": 0.5}, {"celsius": 300, "log10_per_second": {"r²SCAN+rVV10": 9.1, "HSE06-D3(BJ)": 9.1, "rev-vdW-DF2": 9.2, "RPBE": 9.1, "ωB97M-V": 9.4}, "spread_in_decades": 0.3}, {"celsius": 400, "log10_per_second": {"r²SCAN+rVV10": 9.6, "HSE06-D3(BJ)": 9.6, "rev-vdW-DF2": 9.7, "RPBE": 9.6, "ωB97M-V": 9.9}, "spread_in_decades": 0.3}]}]}, "states": {"about": "All of these are r²SCAN+rVV10's, unless a key names another method. An atom's number is its place in the cell, and a bonded neighbour is any atom within about 1.3 times the sum of the covalent radii, which at a saddle can be a mere contact. Energies count from the surface before the step, with any arriving gas far away. An imaginary wavenumber is from DFT's curvature along a direction that the optimiser's model gave, so its size is a lower limit. Stiff vibrations are the harmonic ones above 1300 cm⁻¹, of the atoms around the reacting bonds alone. A slab's gap and edges are those of the whole thin slab at its k-points, surface states and underside included, so they aren't the material's own. Where a molecule has no bound empty level, its LUMO is a state of its box. The dipole is the whole cell's, and is positive where its positive end is on top.", "in_order": [{"state": "the surface before the step", "is": "a minimum", "lengths_Å": {"O132–H137": 0.96}, "stiff_vibrations_per_cm": [3833], "bonded_neighbours_Å": {"O126": "In106 2.12, In113 2.13, In117 2.17", "O132": "H137 0.96, In117 2.24, In110 2.29", "H137": "O132 0.96"}, "bader_charges_e": {"O126": -1.26, "O132": -1.25, "H137": 0.55}, "gap_eV": {"r²SCAN+rVV10": 1.77, "HSE06-D3(BJ)": 2.74}, "band_edges_from_the_vacuum_eV": {"r²SCAN+rVV10": {"highest_filled": -5.76, "lowest_empty": -4.0}, "HSE06-D3(BJ)": {"highest_filled": -6.43, "lowest_empty": -3.69}}, "dipole_e_Å": 0.02}, {"state": "the arriving gas", "is": "a molecule of AlCl₃", "lengths_Å": {"Al139–Cl140": 2.07}, "bonded_neighbours_Å": {"Al139": "Cl141 2.07, Cl142 2.07, Cl140 2.07", "Cl140": "Al139 2.07"}, "bader_charges_e": {"Al139": 2.44, "Cl140": -0.81}, "homo_lumo_gap_eV": {"r²SCAN+rVV10": 6.51, "HSE06-D3(BJ)": 7.14}}, {"state": "the adsorbed complex", "is": "a minimum off the path, the lowest that was found with the gas whole, which may lie at another site", "energy_eV": -3.23, "lengths_Å": {"Al139–Cl140": 2.14, "Al139–O124": 1.77, "Cl140–In114": 3.01}, "stiff_vibrations_per_cm": [3835], "bonded_neighbours_Å": {"In114": "O122 2.11, O123 2.11, O89 2.12, O95 2.27, O124 2.33, Cl140 3.01", "O124": "Al139 1.77, In107 2.24, In115 2.31, In114 2.33", "Al139": "O124 1.77, Cl142 2.14, Cl140 2.14, Cl141 2.17", "Cl140": "Al139 2.14, In114 3.01"}, "bader_charges_e": {"In114": 1.91, "O124": -1.48, "Al139": 2.5, "Cl140": -0.81, "sum over the atoms from the gas": 0.03}, "gap_eV": {"r²SCAN+rVV10": 1.79, "HSE06-D3(BJ)": 2.76}, "dipole_e_Å": -0.81, "other_bonds_since_the_reactants": "In114–Cl140 and O124–Al139 formed"}, {"state": "the path's start", "is": "a minimum", "energy_eV": -2.91, "lengths_Å": {"H137–Cl140": 2.57, "Al139–O132": 1.92, "O132–H137": 0.96, "Al139–O126": 1.83, "Al139–Cl140": 2.32}, "other_bonds_since_the_reactants": "In113–Cl142 formed, and In110–O132 parted"}, {"state": "saddle 1", "is": "a saddle", "energy_eV": -2.82, "lengths_Å": {"H137–Cl140": 2.45, "Al139–O132": 1.83, "O132–H137": 0.96, "Al139–O126": 1.8, "Al139–Cl140": 2.83}, "angles_deg": {"O132–H137–Cl140": 112, "Al139–Cl140–H137": 53, "H137–O132–Al139": 113, "Cl140–Al139–O132": 75}, "imaginary_wavenumber_per_cm": 103, "stiff_vibrations_per_cm": [3771], "bonded_neighbours_Å": {"O126": "Al139 1.80, In106 2.15, In113 2.29, In117 2.31", "O132": "H137 0.96, Al139 1.83, In117 2.21", "H137": "O132 0.96", "Al139": "O126 1.80, O132 1.83, Cl141 2.13, Cl142 2.23, Cl140 2.83", "Cl140": "Al139 2.83"}, "bader_charges_e": {"O126": -1.46, "O132": -1.39, "H137": 0.6, "Al139": 2.52, "Cl140": -0.78}, "gap_eV": {"r²SCAN+rVV10": 1.64, "HSE06-D3(BJ)": 2.49}, "dipole_e_Å": -1.32, "other_bonds_since_the_reactants": "In113–Cl142 formed, and In110–O132 parted"}, {"state": "intermediate 1", "is": "a minimum", "energy_eV": -3.17, "lengths_Å": {"H137–Cl140": 2.48, "Al139–O132": 1.78, "O132–H137": 0.97, "Al139–O126": 1.77, "Al139–Cl140": 4.07}, "stiff_vibrations_per_cm": [3616], "bonded_neighbours_Å": {"O126": "Al139 1.77, In106 2.16, In113 2.22, In117 2.43", "O132": "H137 0.97, Al139 1.78, In117 2.23", "H137": "O132 0.97", "Al139": "O126 1.77, O132 1.78, Cl141 2.10, Cl142 2.16", "Cl140": "none"}, "bader_charges_e": {"O126": -1.47, "O132": -1.41, "H137": 0.62, "Al139": 2.52, "Cl140": -0.75}, "gap_eV": {"r²SCAN+rVV10": 1.68, "HSE06-D3(BJ)": 2.51}, "dipole_e_Å": -1.41, "other_bonds_since_the_reactants": "In113–Cl142 formed, and In110–O132 parted"}, {"state": "saddle 2", "is": "a saddle", "energy_eV": -2.06, "lengths_Å": {"H137–Cl140": 1.29, "Al139–O132": 1.71, "O132–H137": 2.52, "Al139–O126": 1.79, "Al139–Cl140": 4.34}, "angles_deg": {"O132–H137–Cl140": 147, "Al139–Cl140–H137": 8, "H137–O132–Al139": 90, "Cl140–Al139–O132": 56}, "imaginary_wavenumber_per_cm": 153, "stiff_vibrations_per_cm": [2772], "bonded_neighbours_Å": {"O126": "Al139 1.79, In106 2.13, In113 2.18, In117 2.51", "O132": "Al139 1.71, In117 2.07", "H137": "Cl140 1.29", "Al139": "O132 1.71, O126 1.79, Cl141 2.15, Cl142 2.17", "Cl140": "H137 1.29"}, "bader_charges_e": {"O126": -1.47, "O132": -1.48, "H137": 0.34, "Al139": 2.52, "Cl140": -0.35}, "gap_eV": {"r²SCAN+rVV10": 1.72, "HSE06-D3(BJ)": 2.7}, "dipole_e_Å": -1.12, "other_bonds_since_the_reactants": "In113–Cl142 formed, and In110–O132 parted"}, {"state": "the path's end", "is": "a minimum", "energy_eV": -2.1, "lengths_Å": {"H137–Cl140": 1.31, "Al139–O132": 1.71, "O132–H137": 3.3, "Al139–O126": 1.79, "Al139–Cl140": 4.51}, "stiff_vibrations_per_cm": [2593], "bonded_neighbours_Å": {"O126": "Al139 1.79, In106 2.13, In113 2.18, In117 2.53", "O132": "Al139 1.71, In117 2.05", "H137": "Cl140 1.31", "Al139": "O132 1.71, O126 1.79, Cl142 2.17, Cl141 2.18", "Cl140": "H137 1.31"}, "bader_charges_e": {"O126": -1.47, "O132": -1.48, "H137": 0.35, "Al139": 2.52, "Cl140": -0.38}, "gap_eV": {"r²SCAN+rVV10": 1.72, "HSE06-D3(BJ)": 2.7}, "dipole_e_Å": -1.12, "other_bonds_since_the_reactants": "In113–Cl142 formed, and In110–O132 parted"}, {"state": "the surface after the step", "is": "a minimum", "lengths_Å": {"Al139–O132": 1.71, "Al139–O126": 1.8}, "bonded_neighbours_Å": {"O126": "Al139 1.80, In106 2.13, In113 2.18, In117 2.49", "O132": "Al139 1.71, In117 2.05", "Al139": "O132 1.71, O126 1.80, Cl141 2.15, Cl142 2.18"}, "bader_charges_e": {"O126": -1.46, "O132": -1.48, "Al139": 2.52}, "gap_eV": {"r²SCAN+rVV10": 1.72, "HSE06-D3(BJ)": 2.7}, "band_edges_from_the_vacuum_eV": {"r²SCAN+rVV10": {"highest_filled": -6.76, "lowest_empty": -5.04}, "HSE06-D3(BJ)": {"highest_filled": -7.47, "lowest_empty": -4.77}}, "dipole_e_Å": -1.06, "other_bonds_since_the_reactants": "In113–Cl142 formed, and In110–O132 parted"}, {"state": "the leaving gas", "is": "a molecule of HCl", "lengths_Å": {"H137–Cl140": 1.28}, "stiff_vibrations_per_cm": [2973], "bonded_neighbours_Å": {"H137": "Cl140 1.28", "Cl140": "H137 1.28"}, "bader_charges_e": {"H137": 0.29, "Cl140": -0.29}, "homo_lumo_gap_eV": {"r²SCAN+rVV10": 7.77, "HSE06-D3(BJ)": 8.29}}]}, "structures": {"about": "Positions in Å of the reacting groups and the atoms that hold them, with the vacuum along +z. The slab is periodic in its plane, so two bonded atoms may be printed a cell apart. The minima and saddles are r²SCAN+rVV10's.", "the path's start": "In106 3.46 -0.16 14.10; In113 5.28 3.24 14.60; In117 1.78 2.85 14.35; O126 3.64 1.75 15.06; O132 2.27 3.45 16.36; H137 1.55 3.61 16.98; Al139 3.33 1.93 16.86; Cl140 1.38 1.21 17.88; Cl141 4.28 0.03 17.48; Cl142 5.04 3.30 17.32", "saddle 1": "In106 3.46 -0.17 14.09; In113 5.30 3.27 14.58; In117 1.78 2.84 14.41; O126 3.69 1.72 15.08; O132 2.16 3.23 16.55; H137 1.39 3.13 17.11; Al139 3.43 1.94 16.85; Cl140 0.99 0.79 17.71; Cl141 4.21 0.23 17.85; Cl142 5.05 3.43 17.24", "saddle 2": "In106 3.49 -0.16 14.07; In113 5.34 3.26 14.55; In117 1.76 2.86 14.41; O126 3.90 1.70 15.02; O132 1.83 2.71 16.47; H137 0.78 0.95 17.95; Al139 3.38 2.01 16.70; Cl140 -0.29 0.32 18.29; Cl141 3.33 0.20 17.88; Cl142 4.93 3.40 17.33", "the path's end": "In106 3.49 -0.15 14.08; In113 5.34 3.25 14.55; In117 1.75 2.87 14.38; O126 3.89 1.70 15.06; O132 1.85 2.86 16.43; H137 0.97 0.25 18.25; Al139 3.34 2.08 16.71; Cl140 -0.30 -0.03 18.35; Cl141 3.17 0.29 17.94; Cl142 4.97 3.35 17.36"}, "notes_on_the_results": {"doubts": ["At saddle 2 none of the step's own bonds is clearly forming or breaking: each is either well beyond a bond's length or little changed by the unstable mode, in which H137 moves most. So it's either a very loose saddle or that of another motion on the way, such as a group's turning. Values that rest on it are this path's, and a better path may lie lower."]}, "run_times": ["search for the step's paths with the learned potential PET-MAD and D3(BJ) (142 atoms): 5,609 s on 16 vCPUs (AMD EPYC).", "first guesses at the step's saddles with the learned potential PET-MAD and D3(BJ) (142 atoms): 589 s on 16 vCPUs (AMD EPYC).", "searches for saddles and their ends with a learned potential, and not DFT, 3 runs (142 atoms): 27 to 391 s each on one shared H100.", "turning groups about their bonds, with no energies: 5 s on 4 vCPUs (AMD EPYC).", "relaxations with a learned potential, and not DFT, 2 runs (140 to 142 atoms): 34 to 35 s each on one shared H100.", "checks of the proposed structures with the learned potential PET-MAD and D3(BJ), 2 runs (142 atoms): 48 to 327 s each on 8 vCPUs (AMD EPYC, Intel Xeon).", "r²SCAN+rVV10 relaxation in our DFT code, with the learned potential PET-MAD choosing the steps, 10 runs (138 to 142 atoms): 49 to 289 s each on 16 vCPUs (AMD EPYC, Intel Xeon).", "r²SCAN+rVV10 single point in our DFT code, with a search for lower electronic states, 15 runs (138 to 142 atoms): 67 to 224 s each on 16 vCPUs (AMD EPYC, Intel Xeon).", "r²SCAN+rVV10 relaxation of a molecule in our DFT code, with the learned potential PET-MAD choosing the steps, 2 runs (2 to 4 atoms): 15 to 16 s each on 8 vCPUs (AMD EPYC).", "r²SCAN+rVV10 single point of a molecule in our DFT code, with a search for lower electronic states, 2 runs (2 to 4 atoms): 17 to 36 s each on 8 vCPUs (AMD EPYC, AMD EPYC 9755).", "r²SCAN+rVV10 search for saddles and their ends in our DFT code, with the learned potential PET-MAD choosing the steps, 3 runs (142 atoms): 544 to 14,633 s each on 16 vCPUs (AMD EPYC).", "search for the lowest product with the learned potential PET-MAD and D3(BJ) (142 atoms): 480 s on 16 vCPUs (Intel Xeon).", "rev-vdW-DF2 single point in our DFT code, with a search for lower electronic states, 3 runs (138 to 142 atoms): 117 to 287 s each on 16 vCPUs (AMD EPYC 9755, Intel Xeon).", "RPBE single point in our DFT code, with a search for lower electronic states, 3 runs (138 to 142 atoms): 46 to 57 s each on 16 vCPUs (AMD EPYC, Intel Xeon).", "HSE06-D3(BJ) single point in our DFT code, with a search for lower electronic states, 3 runs (138 to 142 atoms): 18 to 22 s each on one H100.", "ωB97M-V single point in our DFT code, with a search for lower electronic states, 3 runs (138 to 142 atoms): 37 to 41 s each on one H100.", "rev-vdW-DF2 single point of a molecule in our DFT code, with a search for lower electronic states, 2 runs (2 to 4 atoms): 15 to 28 s each on 8 vCPUs (AMD EPYC, Intel Xeon).", "RPBE single point of a molecule in our DFT code, with a search for lower electronic states, 2 runs (2 to 4 atoms): 8 to 9 s each on 8 vCPUs (AMD EPYC, AMD EPYC 9755).", "HSE06-D3(BJ) single point of a molecule in our DFT code, with a search for lower electronic states, 2 runs (2 to 4 atoms): 15 to 26 s each on 8 vCPUs (AMD EPYC, Intel Xeon).", "ωB97M-V single point of a molecule in our DFT code, with a search for lower electronic states, 2 runs (2 to 4 atoms): 33 to 68 s each on 8 vCPUs (AMD EPYC, Intel Xeon).", "rev-vdW-DF2 single points on 5 structures in our DFT code, with a search for lower electronic states (142 atoms): 572 s on 16 vCPUs (AMD EPYC).", "RPBE single points on 5 structures in our DFT code, with a search for lower electronic states (142 atoms): 326 s on 16 vCPUs (Intel Xeon).", "HSE06-D3(BJ) single points on 5 structures in our DFT code, with a search for lower electronic states (142 atoms): 87 s on one H100.", "ωB97M-V single points on 5 structures in our DFT code, with a search for lower electronic states (142 atoms): 212 s on one H100.", "r²SCAN+rVV10 force constants by finite differences in our DFT code, 7 runs (138 to 142 atoms): 600 to 2,419 s each on 16 vCPUs (AMD EPYC, Intel Xeon).", "r²SCAN+rVV10 force constants by finite differences in our DFT code, 2 runs (2 to 4 atoms): 57 to 61 s each on 8 vCPUs (AMD EPYC, Intel Xeon)."]}